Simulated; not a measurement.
{"material": "amorphous Sc₀.₅Si₀.₅O₁.₀₇N₀.₄₆ on AlGaAs₂", "family": "amorphous insulators on silicon, germanium and other cubic channels", "design": {"channel": "AlGaAs2", "host": "Sc", "guest": "Si", "share": 0.5, "nitrogen": 0.3}, "what": "one periodic stack of amorphous Sc₀.₅Si₀.₅O₁.₀₇N₀.₄₆ and AlGaAs₂(001), with two interfaces", "formula": "Al24Ga24Sc29As40N29O70Si29", "method": "A stack is periodic, with two abrupt interfaces on AlGaAs₂(001), and has no native oxide, interlayer, hydrogen or fixed charge. Both of the channel's faces end in Al and Ga. The insulator has just enough extra anions to take the electrons of the faces' cut bonds. The channel is an unstrained, ordered cell of eight atoms, and not a random alloy. The insulator was melted and quenched between the faces by the learned potential PET-MAD, with every mass set to 25 u, under restraints that keep the channel whole, its back bonds free of anions, the anions apart and the film unpolarised. Then r²SCAN relaxed it for up to about eight steps at one k-point, with the channel's inner planes held, and lined up the two sides by the potentials at their atoms. The insulator's edges are medians over 6 cells of the glass alone, which PET-MAD quenched and r²SCAN relaxed. They are from PBE0 with 1/ε∞ of exact exchange, in one snapshot of PET-MAD's zero-point and 300 K vibrations. The channel's edges are HSE06's at r²SCAN's lattice, with the valence edge raised as spin–orbit coupling raises r²SCAN's. The code is our DFT code, but for the channel's lattice and spin–orbit shift and the glass's ε∞, which are VASP's.", "check_against_measurements": {"summary": "This method failed its check, against internal photoemission from one group on 12 channels and photoemission from seven groups on silicon. Between channels, a change in the insulator's conduction edge over the channel's valence edge was 0.68 eV off (root mean square), where 0.5 was allowed and predicting no change gives 0.70. A change of insulator was 0.69 eV off for electrons, against 0.64, and 0.87 for holes, against 0.92. Without silica, both were about twice as far off as predicting no change. Against internal photoemission, the conduction edges of insulators other than silica lay 0.5 eV too low on silicon, on average, and 0.5 eV too high on germanium. Barriers for holes were 0.7 eV too high on average, and Al₂O₃'s and HfO₂'s on silicon 0.9 to 2.3 eV too high. Nine of the alloy channels weren't compared, SiGe among them. The channel's gap, which the barrier for electrons subtracts, is unchecked, as are the density, the permittivity and the bonds.", "properties": {}}, "caveats": ["The potential feels no long-range field, and it sets where the ions near the interface end up, and so the interface's dipole. Melting eight pairs again in r²SCAN moved their mean barriers by up to 0.7 eV, and the standard errors leave that out.", "A stack has a gap if r²SCAN gives it over 0.3 eV at its one k-point. The others are averaged in, and the mean is unsound if they are the majority.", "By our own rule, a cell is partly crystallised if its cations' strongest Bragg peak is over half a perfect crystal's. Glassy ones have 0.15 to 0.4 of it, and some lie between.", "The hybrid's gaps of these glasses can miss those of real films by about 2 eV either way. Silica's is 9.9 eV against a measured 8.9 (Afanas'ev and Stesmans, 2000)."], "this_stack": {"electron_barrier_ev": 1.165, "hole_barrier_ev": 2.718, "r2scan_gap_at_one_k_point_ev": 1.786}, "mean_of_all_stacks": {"electron_barrier_ev": 1.538, "hole_barrier_ev": 2.348, "percent_with_a_gap": 100.0}, "partly_crystallised": false, "strongest_bragg_peak_of_the_cations": 0.206, "mean_atom_of_the_channel_faces": {"bonds_to_insulator_anions": 1.938, "bonds_to_insulator_cations": 0.188, "bonds_along_the_face": 0.0, "share_with_under_four_bonds": 0.062}, "largest_force_left_ev_angstrom": 0.095, "quench_ps": 13.8, "structure_from_learned_potential": {"lattice_angstrom": [[11.347, 0.0, 0.0], [0.0, 11.347, 0.0], [0.0, 0.0, 32.147]], "sites_fractional": [["Al", 0.968, 0.9501, 0.4468], ["Ga", 0.2491, 0.2561, 0.4371], ["Al", 0.9631, 0.498, 0.4527], ["Ga", 0.2596, 0.7813, 0.4396], ["Al", 0.4862, 0.963, 0.4429], ["Ga", 0.7703, 0.284, 0.4406], ["Al", 0.5358, 0.543, 0.4472], ["Ga", 0.7602, 0.7523, 0.431], ["As", 0.1135, 0.386, 0.403], ["As", 0.3791, 0.1215, 0.3998], ["As", 0.1152, 0.8755, 0.3952], ["As", 0.3747, 0.6248, 0.4021], ["As", 0.6204, 0.3865, 0.399], ["As", 0.8745, 0.1178, 0.4041], ["As", 0.6226, 0.8736, 0.3934], ["As", 0.877, 0.6109, 0.3934], ["Al", 0.9988, 0.2466, 0.3568], ["Ga", 0.2472, 0.0001, 0.3535], ["Al", 0.9984, 0.7449, 0.3522], ["Ga", 0.2503, 0.4987, 0.3559], ["Al", 0.4998, 0.2528, 0.3545], ["Ga", 0.7526, 0.0042, 0.354], ["Al", 0.4946, 0.745, 0.3532], ["Ga", 0.7464, 0.4969, 0.3513], ["As", 0.1246, 0.125, 0.3089], ["As", 0.3754, 0.375, 0.3089], ["As", 0.1246, 0.625, 0.3089], ["As", 0.3754, 0.875, 0.3089], ["As", 0.6246, 0.125, 0.3089], ["As", 0.8754, 0.375, 0.3089], ["As", 0.6246, 0.625, 0.3089], ["As", 0.8754, 0.875, 0.3089], ["Al", 0.0, 0.0, 0.2647], ["Ga", 0.25, 0.25, 0.2647], ["Al", 0.0, 0.5, 0.2647], ["Ga", 0.25, 0.75, 0.2647], ["Al", 0.5, 0.0, 0.2647], ["Ga", 0.75, 0.25, 0.2647], ["Al", 0.5, 0.5, 0.2647], ["Ga", 0.75, 0.75, 0.2647], ["As", 0.1246, 0.375, 0.2206], ["As", 0.3754, 0.125, 0.2206], ["As", 0.1246, 0.875, 0.2206], ["As", 0.3754, 0.625, 0.2206], ["As", 0.6246, 0.375, 0.2206], ["As", 0.8754, 0.125, 0.2206], ["As", 0.6246, 0.875, 0.2206], ["As", 0.8754, 0.625, 0.2206], ["Al", 0.0, 0.25, 0.1765], ["Ga", 0.25, 0.0, 0.1765], ["Al", 0.0, 0.75, 0.1765], ["Ga", 0.25, 0.5, 0.1765], ["Al", 0.5, 0.25, 0.1765], ["Ga", 0.75, 0.0, 0.1765], ["Al", 0.5, 0.75, 0.1765], ["Ga", 0.75, 0.5, 0.1765], ["As", 0.1246, 0.125, 0.1324], ["As", 0.3754, 0.375, 0.1324], ["As", 0.1246, 0.625, 0.1324], ["As", 0.3754, 0.875, 0.1324], ["As", 0.6246, 0.125, 0.1324], ["As", 0.8754, 0.375, 0.1324], ["As", 0.6246, 0.625, 0.1324], ["As", 0.8754, 0.875, 0.1324], ["Al", 0.0076, 0.9951, 0.0855], ["Ga", 0.2562, 0.2446, 0.0891], ["Al", 0.996, 0.4981, 0.0872], ["Ga", 0.2543, 0.747, 0.0884], ["Al", 0.51, 0.9949, 0.0895], ["Ga", 0.7517, 0.2548, 0.085], ["Al", 0.5053, 0.4946, 0.0863], ["Ga", 0.7603, 0.7446, 0.087], ["As", 0.1236, 0.3649, 0.0469], ["As", 0.3948, 0.1284, 0.0468], ["As", 0.1396, 0.8686, 0.0406], ["As", 0.3862, 0.628, 0.0436], ["As", 0.6313, 0.3846, 0.0365], ["As", 0.8865, 0.1306, 0.0412], ["As", 0.6386, 0.8739, 0.0455], ["As", 0.8797, 0.6212, 0.0386], ["Al", 0.0058, 0.2584, 0.9942], ["Ga", 0.3169, 0.9641, 0.008], ["Al", 0.0355, 0.7189, 0.9958], ["Ga", 0.2333, 0.5114, 0.0104], ["Al", 0.5346, 0.2251, 0.9969], ["Ga", 0.756, 0.0099, 0.9999], ["Al", 0.5137, 0.7574, 0.9978], ["Ga", 0.7166, 0.5527, 0.988], ["O", 0.2436, 0.4817, 0.5228], ["O", 0.6449, 0.793, 0.662], ["Si", 0.1794, 0.1226, 0.9331], ["Si", 0.8947, 0.0988, 0.8097], ["O", 0.3002, 0.7447, 0.7078], ["O", 0.6713, 0.8783, 0.7496], ["N", 0.7666, 0.1637, 0.6252], ["O", 0.8431, 0.4481, 0.7703], ["Sc", 0.4078, 0.7055, 0.5785], ["O", 0.3495, 0.2958, 0.809], ["O", 0.772, 0.6306, 0.6972], ["O", 0.5608, 0.5669, 0.6675], ["N", 0.0071, 0.1518, 0.6198], ["O", 0.5582, 0.8277, 0.8975], ["Si", 0.6347, 0.7529, 0.7735], ["O", 0.0169, 0.0448, 0.6892], ["Sc", 0.6447, 0.2335, 0.8226], ["Si", 0.8911, 0.2196, 0.5962], ["O", 0.3215, 0.8508, 0.7768], ["Sc", 0.8037, 0.101, 0.8994], ["N", 0.7792, 0.9555, 0.941], ["O", 0.7786, 0.0492, 0.728], ["Si", 0.5054, 0.456, 0.5394], ["Si", 0.2903, 0.9953, 0.5905], ["Si", 0.2627, 0.3267, 0.7166], ["O", 0.4109, 0.7383, 0.6386], ["Si", 0.0201, 0.4949, 0.8509], ["O", 0.7685, 0.4508, 0.6421], ["Si", 0.924, 0.7329, 0.5019], ["O", 0.2102, 0.9681, 0.5492], ["N", 0.9429, 0.6081, 0.8265], ["Si", 0.6393, 0.6728, 0.6885], ["N", 0.432, 0.9576, 0.7035], ["N", 0.5808, 0.6022, 0.88], ["Si", 0.0524, 0.9789, 0.862], ["Si", 0.8079, 0.9293, 0.7545], ["O", 0.9473, 0.3784, 0.9686], ["Sc", 0.2713, 0.43, 0.8338], ["N", 0.0072, 0.8067, 0.5407], ["O", 0.0741, 0.7094, 0.6735], ["Sc", 0.5909, 0.0611, 0.7253], ["N", 0.3805, 0.4263, 0.8892], ["Sc", 0.5295, 0.1838, 0.503], ["O", 0.7591, 0.4836, 0.9359], ["O", 0.1467, 0.5368, 0.8722], ["O", 0.3857, 0.8607, 0.4558], ["O", 0.2836, 0.2595, 0.4923], ["N", 0.9975, 0.4582, 0.6575], ["N", 0.6226, 0.6799, 0.9649], ["Si", 0.0464, 0.01, 0.6397], ["O", 0.0001, 0.1306, 0.7764], ["Sc", 0.8487, 0.4547, 0.7013], ["O", 0.7303, 0.9483, 0.5731], ["O", 0.9579, 0.0933, 0.8575], ["N", 0.8727, 0.3802, 0.4713], ["Si", 0.3512, 0.3387, 0.931], ["O", 0.8172, 0.2184, 0.8089], ["O", 0.8278, 0.165, 0.5526], ["O", 0.5537, 0.8034, 0.8114], ["O", 0.4705, 0.4895, 0.4924], ["Si", 0.5008, 0.4833, 0.8629], ["Si", 0.8634, 0.8368, 0.9238], ["O", 0.9611, 0.5992, 0.7357], ["O", 0.3298, 0.2042, 0.736], ["Si", 0.8647, 0.3847, 0.928], ["Sc", 0.1081, 0.5451, 0.6955], ["Si", 0.8758, 0.5877, 0.7785], ["N", 0.1159, 0.9258, 0.8188], ["N", 0.9175, 0.4408, 0.8831], ["Sc", 0.1481, 0.6278, 0.5288], ["Sc", 0.2197, 0.7434, 0.6422], ["N", 0.4348, 0.3179, 0.5489], ["O", 0.2277, 0.2657, 0.6715], ["O", 0.0795, 0.3991, 0.8182], ["Sc", 0.5636, 0.9298, 0.541], ["O", 0.1461, 0.6226, 0.9759], ["Sc", 0.4434, 0.7186, 0.8531], ["Si", 0.7196, 0.0913, 0.578], ["N", 0.5519, 0.017, 0.4893], ["O", 0.2131, 0.9678, 0.7209], ["O", 0.46, 0.5329, 0.5803], ["Si", 0.4685, 0.2125, 0.5898], ["Sc", 0.9162, 0.7462, 0.6891], ["Sc", 0.5061, 0.8955, 0.6483], ["N", 0.3565, 0.1224, 0.6079], ["Si", 0.3239, 0.8755, 0.7265], ["O", 0.1981, 0.7796, 0.4963], ["O", 0.9534, 0.784, 0.957], ["O", 0.5668, 0.6846, 0.7342], ["O", 0.3021, 0.0706, 0.8045], ["Sc", 0.7953, 0.3566, 0.525], ["Sc", 0.1097, 0.3132, 0.6232], ["Si", 0.6343, 0.7088, 0.9127], ["O", 0.3525, 0.8901, 0.8507], ["Sc", 0.0571, 0.9729, 0.7484], ["N", 0.5256, 0.1278, 0.7875], ["O", 0.2827, 0.4378, 0.9603], ["Sc", 0.3343, 0.9024, 0.9167], ["Si", 0.2644, 0.9338, 0.813], ["Si", 0.3817, 0.1767, 0.7845], ["Si", 0.2794, 0.3468, 0.5335], ["Sc", 0.8698, 0.7833, 0.8333], ["O", 0.6504, 0.6367, 0.4711], ["Sc", 0.2964, 0.0884, 0.6742], ["N", 0.5773, 0.1244, 0.5651], ["O", 0.0681, 0.9826, 0.4863], ["O", 0.4125, 0.5528, 0.8272], ["N", 0.8732, 0.8276, 0.4647], ["O", 0.6233, 0.1062, 0.9801], ["Sc", 0.7739, 0.5502, 0.8692], ["Si", 0.8974, 0.4832, 0.6182], ["Sc", 0.2407, 0.5803, 0.9215], ["O", 0.0639, 0.1608, 0.9576], ["Si", 0.6669, 0.6389, 0.5233], ["O", 0.5704, 0.7343, 0.5429], ["Si", 0.1223, 0.8906, 0.5192], ["O", 0.9082, 0.2915, 0.7142], ["Si", 0.6345, 0.196, 0.652], ["N", 0.9239, 0.8544, 0.737], ["O", 0.3269, 0.7198, 0.904], ["N", 0.1954, 0.9662, 0.6332], ["Sc", 0.3889, 0.5928, 0.6906], ["N", 0.9143, 0.3645, 0.5842], ["O", 0.7974, 0.7016, 0.5309], ["N", 0.759, 0.6834, 0.7906], ["N", 0.657, 0.4941, 0.5452], ["O", 0.5823, 0.0608, 0.6573], ["N", 0.4305, 0.8799, 0.9735], ["O", 0.8922, 0.6243, 0.6058], ["O", 0.4569, 0.0291, 0.9], ["O", 0.4129, 0.9056, 0.5835], ["O", 0.6589, 0.0975, 0.8638], ["O", 0.3501, 0.438, 0.7182], ["N", 0.5442, 0.2922, 0.6272], ["Sc", 0.8659, 0.1488, 0.6862], ["O", 0.9531, 0.8997, 0.6299], ["N", 0.8357, 0.9624, 0.8056], ["O", 0.1383, 0.3725, 0.737], ["Sc", 0.5693, 0.973, 0.9417], ["O", 0.6751, 0.2636, 0.4905], ["O", 0.2535, 0.2369, 0.9176], ["Sc", 0.8789, 0.7976, 0.5849], ["O", 0.6024, 0.3927, 0.8461], ["O", 0.2591, 0.0283, 0.9577], ["Sc", 0.525, 0.9862, 0.8441], ["O", 0.1983, 0.3093, 0.5725], ["O", 0.6664, 0.2238, 0.7], ["O", 0.4592, 0.2811, 0.9549], ["O", 0.1515, 0.0282, 0.8942], ["Sc", 0.9858, 0.3171, 0.7699], ["O", 0.8086, 0.2539, 0.9213], ["N", 0.7819, 0.7343, 0.8944], ["O", 0.2474, 0.5656, 0.6582], ["N", 0.9986, 0.6068, 0.4922], ["O", 0.9578, 0.8829, 0.8838], ["Sc", 0.6037, 0.464, 0.6184], ["O", 0.2337, 0.7009, 0.5807]]}, "structure_after_r2scan": {"lattice_angstrom": [[11.347, 0.0, 0.0], [0.0, 11.347, 0.0], [0.0, 0.0, 32.147]], "sites_fractional": [["Al", 0.9651, 0.9514, 0.4459], ["Ga", 0.2458, 0.2565, 0.4372], ["Al", 0.959, 0.498, 0.453], ["Ga", 0.257, 0.7826, 0.4397], ["Al", 0.4816, 0.9665, 0.4429], ["Ga", 0.7647, 0.2835, 0.4409], ["Al", 0.531, 0.5422, 0.4472], ["Ga", 0.7572, 0.7551, 0.43], ["As", 0.1109, 0.3866, 0.4033], ["As", 0.376, 0.1237, 0.3998], ["As", 0.1133, 0.8759, 0.395], ["As", 0.3718, 0.626, 0.4023], ["As", 0.618, 0.3873, 0.399], ["As", 0.8705, 0.1194, 0.4044], ["As", 0.6194, 0.8763, 0.3937], ["As", 0.8735, 0.6117, 0.3938], ["Al", 0.9971, 0.2459, 0.3569], ["Ga", 0.2461, 0.9994, 0.3533], ["Al", 0.9973, 0.7443, 0.3522], ["Ga", 0.2496, 0.4985, 0.3559], ["Al", 0.4995, 0.2528, 0.3544], ["Ga", 0.752, 0.0039, 0.3538], ["Al", 0.4941, 0.745, 0.3534], ["Ga", 0.7453, 0.4962, 0.3511], ["As", 0.1246, 0.125, 0.3089], ["As", 0.3754, 0.375, 0.3089], ["As", 0.1246, 0.625, 0.3089], ["As", 0.3754, 0.875, 0.3089], ["As", 0.6246, 0.125, 0.3089], ["As", 0.8754, 0.375, 0.3089], ["As", 0.6246, 0.625, 0.3089], ["As", 0.8754, 0.875, 0.3089], ["Al", 0.0, 0.0, 0.2647], ["Ga", 0.25, 0.25, 0.2647], ["Al", 0.0, 0.5, 0.2647], ["Ga", 0.25, 0.75, 0.2647], ["Al", 0.5, 0.0, 0.2647], ["Ga", 0.75, 0.25, 0.2647], ["Al", 0.5, 0.5, 0.2647], ["Ga", 0.75, 0.75, 0.2647], ["As", 0.1246, 0.375, 0.2206], ["As", 0.3754, 0.125, 0.2206], ["As", 0.1246, 0.875, 0.2206], ["As", 0.3754, 0.625, 0.2206], ["As", 0.6246, 0.375, 0.2206], ["As", 0.8754, 0.125, 0.2206], ["As", 0.6246, 0.875, 0.2206], ["As", 0.8754, 0.625, 0.2206], ["Al", 0.0, 0.25, 0.1765], ["Ga", 0.25, 0.0, 0.1765], ["Al", 0.0, 0.75, 0.1765], ["Ga", 0.25, 0.5, 0.1765], ["Al", 0.5, 0.25, 0.1765], ["Ga", 0.75, 0.0, 0.1765], ["Al", 0.5, 0.75, 0.1765], ["Ga", 0.75, 0.5, 0.1765], ["As", 0.1246, 0.125, 0.1324], ["As", 0.3754, 0.375, 0.1324], ["As", 0.1246, 0.625, 0.1324], ["As", 0.3754, 0.875, 0.1324], ["As", 0.6246, 0.125, 0.1324], ["As", 0.8754, 0.375, 0.1324], ["As", 0.6246, 0.625, 0.1324], ["As", 0.8754, 0.875, 0.1324], ["Al", 0.0045, 0.9975, 0.0858], ["Ga", 0.2534, 0.247, 0.0895], ["Al", 0.9928, 0.5, 0.087], ["Ga", 0.2511, 0.7492, 0.0887], ["Al", 0.5064, 0.998, 0.0892], ["Ga", 0.7491, 0.2565, 0.0855], ["Al", 0.503, 0.4961, 0.0864], ["Ga", 0.7577, 0.7465, 0.0871], ["As", 0.119, 0.365, 0.0467], ["As", 0.3897, 0.1313, 0.0462], ["As", 0.1336, 0.8696, 0.0408], ["As", 0.3815, 0.6293, 0.0437], ["As", 0.6284, 0.3861, 0.0364], ["As", 0.882, 0.1322, 0.0412], ["As", 0.6331, 0.875, 0.0451], ["As", 0.8738, 0.6227, 0.0381], ["Al", 0.9971, 0.2626, 0.9942], ["Ga", 0.3081, 0.9673, 0.0085], ["Al", 0.0283, 0.7213, 0.9959], ["Ga", 0.228, 0.5132, 0.0111], ["Al", 0.5294, 0.2275, 0.997], ["Ga", 0.7498, 0.012, 0.0002], ["Al", 0.5049, 0.759, 0.9979], ["Ga", 0.7082, 0.556, 0.9876], ["O", 0.2378, 0.4833, 0.5227], ["O", 0.6316, 0.7945, 0.6637], ["Si", 0.1687, 0.1256, 0.9334], ["Si", 0.8799, 0.0992, 0.8098], ["O", 0.285, 0.7479, 0.7081], ["O", 0.6593, 0.8795, 0.7502], ["N", 0.7552, 0.1664, 0.6255], ["O", 0.8317, 0.4497, 0.7705], ["Sc", 0.3978, 0.7085, 0.5791], ["O", 0.34, 0.2991, 0.809], ["O", 0.7569, 0.6287, 0.6986], ["O", 0.5467, 0.57, 0.6677], ["N", 0.9969, 0.1557, 0.619], ["O", 0.5498, 0.8321, 0.897], ["Si", 0.623, 0.7548, 0.7744], ["O", 0.006, 0.0489, 0.6887], ["Sc", 0.6304, 0.2343, 0.8245], ["Si", 0.8794, 0.223, 0.5964], ["O", 0.308, 0.8542, 0.7772], ["Sc", 0.7936, 0.1028, 0.9007], ["N", 0.772, 0.9563, 0.9414], ["O", 0.7661, 0.0521, 0.7295], ["Si", 0.497, 0.4585, 0.5393], ["Si", 0.2802, 0.9978, 0.5907], ["Si", 0.25, 0.3294, 0.7168], ["O", 0.3971, 0.7419, 0.6393], ["Si", 0.0102, 0.4964, 0.8515], ["O", 0.7554, 0.4524, 0.6423], ["Si", 0.9175, 0.7347, 0.5014], ["O", 0.202, 0.9695, 0.5492], ["N", 0.9325, 0.6086, 0.8266], ["Si", 0.6251, 0.6737, 0.6899], ["N", 0.4194, 0.9595, 0.7037], ["N", 0.5697, 0.6067, 0.88], ["Si", 0.041, 0.9831, 0.862], ["Si", 0.7953, 0.9306, 0.755], ["O", 0.9372, 0.3825, 0.9689], ["Sc", 0.2618, 0.4309, 0.8352], ["N", 0.9989, 0.8088, 0.5403], ["O", 0.0603, 0.7122, 0.6737], ["Sc", 0.5791, 0.064, 0.7262], ["N", 0.3732, 0.4259, 0.8895], ["Sc", 0.5187, 0.1886, 0.5028], ["O", 0.7488, 0.4865, 0.9354], ["O", 0.1365, 0.538, 0.8731], ["O", 0.3824, 0.8629, 0.456], ["O", 0.2809, 0.2602, 0.4925], ["N", 0.9839, 0.4612, 0.6579], ["N", 0.6143, 0.6844, 0.9645], ["Si", 0.0354, 0.0145, 0.6391], ["O", 0.9848, 0.1321, 0.7763], ["Sc", 0.8353, 0.4543, 0.7018], ["O", 0.7215, 0.9507, 0.5735], ["O", 0.9449, 0.0957, 0.8572], ["N", 0.8665, 0.3814, 0.4714], ["Si", 0.344, 0.3404, 0.9318], ["O", 0.8009, 0.2176, 0.8095], ["O", 0.8162, 0.1679, 0.5529], ["O", 0.5409, 0.8045, 0.8119], ["O", 0.4636, 0.4868, 0.4918], ["Si", 0.4918, 0.4862, 0.8637], ["Si", 0.8547, 0.8376, 0.9241], ["O", 0.9487, 0.6018, 0.736], ["O", 0.3187, 0.2078, 0.7359], ["Si", 0.8546, 0.3871, 0.9283], ["Sc", 0.0957, 0.5478, 0.6959], ["Si", 0.8638, 0.589, 0.779], ["N", 0.1041, 0.9282, 0.819], ["N", 0.9064, 0.4423, 0.883], ["Sc", 0.1415, 0.6293, 0.5283], ["Sc", 0.2051, 0.7473, 0.6419], ["N", 0.4264, 0.3209, 0.55], ["O", 0.2149, 0.2687, 0.6715], ["O", 0.0694, 0.4011, 0.8186], ["Sc", 0.5532, 0.9327, 0.5411], ["O", 0.1399, 0.6251, 0.9766], ["Sc", 0.4303, 0.7201, 0.8537], ["Si", 0.7085, 0.0938, 0.5784], ["N", 0.5439, 0.0213, 0.4899], ["O", 0.2003, 0.9701, 0.7204], ["O", 0.4502, 0.536, 0.5801], ["Si", 0.4588, 0.2145, 0.5904], ["Sc", 0.9018, 0.7429, 0.6898], ["Sc", 0.4947, 0.898, 0.6489], ["N", 0.3459, 0.1245, 0.6082], ["Si", 0.311, 0.8782, 0.727], ["O", 0.1922, 0.7812, 0.4964], ["O", 0.9479, 0.7851, 0.9561], ["O", 0.5539, 0.6861, 0.7355], ["O", 0.2873, 0.0749, 0.804], ["Sc", 0.7868, 0.359, 0.5246], ["Sc", 0.0986, 0.3167, 0.6226], ["Si", 0.6259, 0.713, 0.9124], ["O", 0.341, 0.8944, 0.8512], ["Sc", 0.0442, 0.9761, 0.7478], ["N", 0.514, 0.1297, 0.7876], ["O", 0.2758, 0.4403, 0.9605], ["Sc", 0.3228, 0.9044, 0.9178], ["Si", 0.2529, 0.9381, 0.8135], ["Si", 0.3703, 0.1791, 0.7846], ["Si", 0.2727, 0.3481, 0.5337], ["Sc", 0.8616, 0.785, 0.8338], ["O", 0.6422, 0.6366, 0.4714], ["Sc", 0.2841, 0.0916, 0.6743], ["N", 0.5662, 0.1256, 0.5656], ["O", 0.064, 0.9839, 0.4856], ["O", 0.4015, 0.554, 0.8282], ["N", 0.87, 0.8294, 0.4637], ["O", 0.6185, 0.1091, 0.9797], ["Sc", 0.7613, 0.5488, 0.8694], ["Si", 0.8841, 0.4869, 0.6186], ["Sc", 0.2308, 0.5827, 0.9227], ["O", 0.0518, 0.1654, 0.9567], ["Si", 0.6588, 0.6415, 0.5233], ["O", 0.5624, 0.7368, 0.5432], ["Si", 0.115, 0.8916, 0.5189], ["O", 0.8977, 0.2933, 0.7148], ["Si", 0.6239, 0.1988, 0.6528], ["N", 0.9109, 0.8584, 0.736], ["O", 0.315, 0.7227, 0.9041], ["N", 0.1841, 0.9694, 0.6329], ["Sc", 0.3743, 0.5976, 0.69], ["N", 0.9029, 0.3681, 0.5847], ["O", 0.7898, 0.7049, 0.5302], ["N", 0.748, 0.6856, 0.7915], ["N", 0.6481, 0.4974, 0.5456], ["O", 0.5713, 0.0642, 0.6586], ["N", 0.4205, 0.8815, 0.9738], ["O", 0.8759, 0.6288, 0.6071], ["O", 0.4464, 0.0291, 0.9017], ["O", 0.4027, 0.9078, 0.5839], ["O", 0.6481, 0.097, 0.8649], ["O", 0.3353, 0.4424, 0.7176], ["N", 0.5338, 0.2942, 0.6277], ["Sc", 0.8532, 0.1508, 0.6872], ["O", 0.9427, 0.9055, 0.6284], ["N", 0.824, 0.9616, 0.8061], ["O", 0.1253, 0.3736, 0.7371], ["Sc", 0.5598, 0.9734, 0.9435], ["O", 0.6661, 0.2659, 0.4905], ["O", 0.2457, 0.2387, 0.9186], ["Sc", 0.8678, 0.803, 0.5842], ["O", 0.5959, 0.3979, 0.8468], ["O", 0.2445, 0.0284, 0.9582], ["Sc", 0.5165, 0.9835, 0.8469], ["O", 0.1888, 0.3104, 0.5719], ["O", 0.6585, 0.2278, 0.7004], ["O", 0.4528, 0.2829, 0.9552], ["O", 0.1399, 0.0349, 0.8936], ["Sc", 0.9747, 0.3185, 0.7705], ["O", 0.7974, 0.2567, 0.9218], ["N", 0.773, 0.7367, 0.894], ["O", 0.2325, 0.5702, 0.6575], ["N", 0.9916, 0.608, 0.4923], ["O", 0.9477, 0.8859, 0.8837], ["Sc", 0.5909, 0.4667, 0.6189], ["O", 0.2241, 0.7037, 0.5806]]}, "definitions": "The barrier for holes is the channel's valence edge less the insulator's, and that for electrons is the insulator's conduction edge less the channel's. By our own rule, the glass's valence edge passes over one filled level for every 20 anions, which in oxides usually puts it 0.2 to 0.7 eV under the highest, and with nitrogen can put it further. Its conduction edge passes over up to as many empty levels that are spread over fewer than ten atoms.", "run_times": ["r²SCAN and HSE06 on the channel's crystal in our DFT code (8 atoms): 41 s on 16 vCPUs (AMD EPYC).", "melt, quench and vibrations of the glass with PET-MAD, 6 runs (116 atoms): 2,148 to 4,333 s each on 4 vCPUs (AMD EPYC).", "r²SCAN relaxation of the glass in our DFT code, 6 runs (116 atoms): 137 to 401 s each on 16 vCPUs (AMD EPYC, Intel Xeon).", "levels of the glass in our DFT code, once with HSE06 and twice with dielectric-dependent PBE0, 6 runs (116 atoms): 233 to 393 s each on 16 vCPUs (AMD EPYC, Intel Xeon).", "melt and quench of the insulator on the channel with PET-MAD, 10 runs (245 atoms): 622 to 1,292 s each on 16 vCPUs (AMD EPYC, Intel Xeon).", "r²SCAN relaxation of the stack in our DFT code, 10 runs (245 atoms): 180 to 632 s each on 16 vCPUs (AMD EPYC, Intel Xeon)."]}